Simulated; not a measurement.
{"formula": "SmCoB5O10", "space_group": "P2_1/c", "property": "Bader charges", "method": {"name": "r²SCAN+U (U = 2.3 eV on Co), with Bader's analysis of the density", "program": "our DFT code", "known_error": "In our tests on ten compounds of lanthanides with 4f in the core, our DFT code's charge on the lanthanide was 0.03 to 0.08 e higher than VASP's, and no other element's differed by more."}, "notes": ["Sites are numbered by element in the order of the structure's list, and are given only where an element's atoms differ by 0.05 e or more.", "A Bader charge is not an oxidation state: in a salt it's usually smaller, and in an alloy it also counts how the atoms share the space.", "Our own script averages the atoms' charges, and gives any maximum of the density on a bond between two like atoms of a non-metal or metalloid to those atoms.", "The remaining notes are on the crystal's structure and ground state.", "Sm is calculated as trivalent, with its 4f electrons held in the core, so their moment and levels are left out. Its PAW file is pslibrary's, regenerated with an added f projector that was set by agreement with VASP.", "Sm's empty 4f level may really lie below the conduction band, and narrow the gap.", "In our tests on oxides, the gap in r²SCAN with a U missed measured ones by 0.5 eV on average, and was about as often too wide as too narrow.", "r²SCAN+U can choose the wrong magnetic order, or give one to a crystal that really has none."], "caution": "The crystal's structure or ground state is in some doubt; see the notes after the results.", "values": {"mean_charges_e": {"Sm": 2.32, "Co": 1.46, "B": 2.43, "O": -1.59}, "charges_of_unlike_sites_e": {"O1": -1.62, "O2": -1.6, "O3": -1.55, "O4": -1.58, "O5": -1.6, "O6": -1.61, "O7": -1.62, "O8": -1.62, "O9": -1.53, "O10": -1.6}, "mean_basin_volumes_Å3": {"Sm": 14.6, "Co": 9.8, "B": 1.3, "O": 12.3}}, "structure": {"cell": {"a": 8.628, "b": 7.606, "c": 12.416, "beta": 130.79}, "sites": [["Sm", "4e", 0.0531, 0.1863, 0.2359], ["Co", "4e", 0.4709, 0.5912, 0.8727], ["B", "4e", 0.0903, 0.6727, 0.6074], ["B", "4e", 0.1545, 0.596, 0.0002], ["B", "4e", 0.2725, 0.0332, 0.0526], ["B", "4e", 0.3489, 0.5788, 0.2622], ["B", "4e", 0.4819, 0.1862, 0.913], ["O", "4e", 0.0273, 0.7243, 0.9857], ["O", "4e", 0.0894, 0.1077, 0.9147], ["O", "4e", 0.1161, 0.5449, 0.8814], ["O", "4e", 0.207, 0.716, 0.2368], ["O", "4e", 0.2273, 0.5232, 0.6442], ["O", "4e", 0.3159, 0.5342, 0.1321], ["O", "4e", 0.3185, 0.085, 0.8081], ["O", "4e", 0.3225, 0.6269, 0.5091], ["O", "4e", 0.428, 0.1526, 0.4288], ["O", "4e", 0.4463, 0.1506, 0.1312]], "relaxed_in": "r²SCAN+U (U = 2.3 eV on Co)", "starting_structure": "a measured one from the Crystallography Open Database"}, "ground_state": {"method": "r²SCAN+U", "program": "our DFT code", "energy_above_hull_meV_per_atom": 0, "magnetic_order_without_4f_moments": "ferromagnetic", "kind_of_order_is_decided_in_this_method": false}, "notes_on_the_results": {"notes": ["The remaining notes are on the crystal's structure and ground state.", "The magnetic order is undecided, since the lowest states are too close to rank with confidence."]}, "run_times": {"this_property": ["Our DFT code, r²SCAN+U single point with Bader charges (68 atoms, 75 k-points, spin-polarised): 3.8 min on 16 vCPUs (AMD EPYC)."]}}